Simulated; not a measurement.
{"formula": "MnCr2Se6", "space_group": "C2/m", "property": "magnetic moments under pressure", "method": {"name": "r²SCAN+rVV10, from cells of slightly less and more volume with the shape and atoms relaxed, at 0 K", "program": "dft", "known_error": "In our tests of r²SCAN on three strongly magnetic metals, the net moment's fall with pressure was within 12% of the measured one in two of them, but three times too small in YFe₂, and in 29 crystals whose d ln m/d ln V was 1 or more, another meta-GGA found no magnetic order in half, and typically differed by a factor of two in the rest."}, "notes": ["Its molecules, chains or layers are only weakly bound to one another, so the modulus, and any slope per GPa, is rough.", "The remaining notes are on the crystal's structure and ground state.", "Without a U, r²SCAN+rVV10 can turn an insulating sulfide or selenide with moments into a metal, as r²SCAN did GaV₄S₈ in our tests, though most such metals had no gap in HSE06 either.", "r²SCAN+rVV10 can give a metal moments that are too large, or that the real one lacks, and can choose the wrong order."], "values": {"log_moment_slope_with_log_volume": 0.43, "hydrostatic_bulk_modulus_GPa": 42.0}, "structure": {"cell": {"a": 12.906, "b": 3.535, "c": 8.343, "beta": 104.61}, "sites": [["Mn", "2a", 0, 0, 0], ["Cr", "4i", 0.3315, 0, 0.6628], ["Se", "4i", 0.0285, 0, 0.3052], ["Se", "4i", 0.3072, 0, 0.3591], ["Se", "4i", 0.3628, 0, 0.9713]], "relaxed_in": "r²SCAN+rVV10", "starting_structure": "a calculated one from the Alexandria database"}, "ground_state": {"method": "r²SCAN+rVV10", "program": "dft", "energy_above_hull_meV_per_atom": 17, "magnetic_order": "ferromagnetic"}, "notes_on_the_results": {"notes": ["With 2% less and more volume (steps of 0.02 in ln V), and the shape and atoms relaxed, in the same magnetic order, the pressure changes by +0.91 and −0.77 GPa, which is a bulk modulus of 42.0 GPa. Each 1% of volume changes a by 0.55%, b by 0.18% and c by 0.39%, and the angles too.", "The integral of the spin density's size, which is 1.24 μB per atom, changes by −0.84% when squeezed and by +0.88% when stretched, so d ln m/d ln V is 0.43. The net moment changes by −0.009 and −0.002 μB per formula unit."]}, "run_times": {"this_property": ["r²SCAN+rVV10 relaxation in a fixed cell, 9 runs (9 atoms, 480 k-points, spin-polarised): from 39 s to 99 s (both of those: 3 steps) on 16 vCPUs (AMD EPYC), summing to 8.5 min."]}}